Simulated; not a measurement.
{"formula": "C28H38Cl2Cu2N2P2PtS2", "space_group": "P-1", "property": "band gap", "method": {"name": "HSE06, without phonons or spin–orbit coupling, but for the values that name the coupling", "program": "dft", "known_error": "We have no test on such crystals, and in our tests on nine compounds of Pd, Pt or Ir without moments, none an oxide, fluoride or chloride, HSE06 missed the measured gap by 0.3 eV on average, either way."}, "notes": ["If this gap lies between the filled and the empty d levels of Pt, excitations within that shell can absorb light far below it.", "HSE06's band edges were sought on its k-mesh, at points where the ground state's bands lie at or near their edges, and where its own levels pointed to a narrower gap. So a place that symmetry doesn't fix is usually taken from those bands, and is only rough.", "The change that spin–orbit coupling makes to the gap is from HSE06 made self-consistent with it.", "Coordinates of k are in the reciprocal axes of the conventional cell.", "The remaining notes are on the crystal's structure and ground state.", "r²SCAN binds monovalent Cu in halides too weakly against divalent Cu and the metal, by 0.3 to 0.5 eV for each Cu atom in our tests against measurement. So it makes the real CuCl, CuBr and CuI unstable, and halides with less Cu too stable."], "structure": {"cell": {"a": 9.071, "b": 9.464, "c": 9.82, "alpha": 102.41, "beta": 95.78, "gamma": 89.68}, "sites": [["N", "2i", 0.0304, 0.7204, 0.5352], ["H", "2i", 0.0287, 0.3588, 0.929], ["H", "2i", 0.0316, 0.6067, 0.8124], ["H", "2i", 0.0841, 0.6521, 0.2339], ["H", "2i", 0.1173, 0.1603, 0.6348], ["H", "2i", 0.1526, -0.0129, 0.6735], ["H", "2i", 0.1677, 0.0701, 0.3632], ["H", "2i", 0.1649, 0.6802, 0.0841], ["H", "2i", 0.1429, 0.486, 0.7016], ["H", "2i", 0.1771, 0.8959, 0.4065], ["H", "2i", 0.2179, 0.6561, 0.8014], ["H", "2i", 0.2296, 0.1438, 0.7916], ["H", "2i", 0.2228, 0.3694, 0.3982], ["H", "2i", 0.2842, 0.9355, 0.2765], ["H", "2i", 0.3403, 0.5923, 0.5383], ["H", "2i", 0.3327, 0.84, 0.6064], ["H", "2i", 0.4116, 0.4417, 0.036], ["H", "2i", 0.475, 0.329, 0.8249], ["H", "2i", 0.4877, 0.7568, 0.6836], ["H", "2i", 0.4935, 0.9442, 0.6824], ["Pt", "1a", 0, 0, 0], ["Cu", "2i", 0.3603, 0.0888, 0.0412], ["C", "2i", 0.0656, 0.6959, 0.1394], ["C", "2i", 0.0692, 0.6671, 0.6277], ["C", "2i", 0.1188, 0.5996, 0.7424], ["C", "2i", 0.1335, 0.1006, 0.7185], ["C", "2i", 0.1556, 0.1489, 0.0833], ["C", "2i", 0.1792, 0.9545, 0.3223], ["C", "2i", 0.2438, 0.2547, 0.1281], ["C", "2i", 0.2874, 0.436, 0.3486], ["C", "2i", 0.307, 0.3899, 0.2062], ["C", "2i", 0.3542, 0.5625, 0.4278], ["C", "2i", 0.3956, 0.4761, 0.1459], ["C", "2i", 0.4416, 0.648, 0.367], ["C", "2i", 0.4532, 0.8381, 0.6241], ["C", "2i", 0.4607, 0.6034, 0.2243], ["P", "2i", 0.0299, 0.888, 0.188], ["S", "2i", 0.4674, 0.1924, 0.54], ["Cl", "2i", 0.3998, 0.8472, 0.9771]], "relaxed_in": "r²SCAN+rVV10", "starting_structure": "a measured one from the Crystallography Open Database"}, "values": {"band_gap_eV": 3.33, "gap_type": "indirect", "valence_top_at": "zone-boundary point k = (0.5, 0, 0)", "conduction_bottom_at": "near k = (0.03, −0.41, 0.05)", "least_direct_gap_eV": 3.44, "least_direct_gap_at": "near k = (−0.05, 0.24, 0.17)", "band_gap_with_spin_orbit_eV": 3.31, "least_direct_gap_with_spin_orbit_eV": 3.41}, "ground_state": {"method": "r²SCAN+rVV10", "program": "dft", "energy_above_hull_meV_per_atom": 208, "band_gap_eV": 2.54, "band_gap_with_spin_orbit_eV": 2.51, "magnetic_order": "none"}, "notes_on_the_results": {"notes": ["The remaining notes are on the crystal's structure and ground state.", "Its volume ends 5% smaller than in the measured structure from which it began. The calculation leaves out thermal and zero-point expansion."]}, "run_times": {"this_property": ["HSE06 single point with band energies, 2 runs (77 atoms): 37 s (8 k-points, bands at 2 k-points) and 53 s (12 k-points, bands at 9 k-points) on 32 vCPUs (AMD EPYC).", "HSE06+SOC single point with band energies (77 atoms, 8 k-points, bands at 2 k-points): 3.8 min on 32 vCPUs (AMD EPYC).", "Together these used 2.8 vCPU-hours."]}}